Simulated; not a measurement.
{"formula": "TiMnPd4", "space_group": "C2/m", "property": "relaxed structure and formation energy", "method": {"name": "r²SCAN", "program": "dft", "known_error": "On magnetic metals in our tests, it missed measured formation enthalpies by 0.08 eV per atom and volumes by 2% on average. Its competing phases and elements may have used any of our builds. Put on one zero, their energies agreed within 0.13 meV per atom in nine of ten, but about one magnetic run in fifty ended in another state."}, "notes": ["A learned potential took the relaxation's first steps, and DFT finished it. No distortion of lower symmetry was looked for, except any that an order of spins or orbitals brings, so the crystal may be unstable against one.", "The hull is built from a list of measured and predicted phases of these elements, in the same method. Most of those were relaxed by a learned potential and then loosely by DFT, which in a few left the potential's cell as it was.", "In our tests the cohesive energies of 22 transition metals missed by 0.4 eV per atom on average, and a compound carries its elements' errors in proportion.", "The states at the Fermi level are averaged over about 0.1 eV.", "A label such as Pd1 counts that element's sites, in the structure's order.", "The formation energy is relative to ω-Ti (lower in r²SCAN than its usual form), antiferromagnetic δ-Mn (lower in r²SCAN than its usual form) and fcc Pd (ferromagnetic in r²SCAN, unlike the real metal; the moments lower that metal by about 10 meV per Pd atom).", "Our list of phases has no other structure of this formula, so none was compared.", "r²SCAN can give a metal moments that are too large, or that the real one lacks, and can choose the wrong order."], "structure": {"cell": {"a": 9.138, "b": 3.562, "c": 5.824, "beta": 108.89}, "sites": [["Ti", "2a", 0, 0, 0], ["Mn", "2c", 0, 0, 0.5], ["Pd", "4i", 0.3418, 0, 0.167], ["Pd", "4i", 0.3401, 0, 0.6732]], "relaxed_in": "r²SCAN", "before_relaxation": {"source": "a calculated one from the Alexandria database", "space_group": "C2/m", "cell": {"a": 9.139, "b": 3.653, "c": 5.755, "beta": 108.58}, "sites": [["Ti", "2a", 0, 0, 0], ["Mn", "2c", 0, 0, 0.5], ["Pd", "4i", 0.3404, 0, 0.1699], ["Pd", "4i", 0.341, 0, 0.6734]]}}, "values": {"formation_energy_eV_per_atom": -0.532, "energy_above_hull_meV_per_atom": 88, "cohesive_energy_eV_per_atom": 4.58, "band_gap_eV": 0.0, "states_at_fermi_level_per_eV_per_atom": 0.47, "unenhanced_sommerfeld_coefficient_mJ_per_K2_per_mol_of_atoms": 1.11, "density_g_per_cm3": 9.79, "volume_Å3_per_atom": 14.95, "magnetic_order": "antiferromagnetic", "kind_of_order_is_decided_in_this_method": true, "net_moment_μB_per_formula_unit": 0.0, "dimensions_of_bonding": 3, "is_polar": false, "nearest_neighbours_Å": {"Ti–Pd": 2.67, "Mn–Pd": 2.68}, "neighbours": {"Ti": "10 Pd (8 at 2.67 and 2 at 2.96 Å) and 2 Mn at 2.91 Å [cuboctahedron]", "Mn": "10 Pd (4 at 2.68, 4 at 2.70 and 2 at 2.94 Å) and 2 Ti at 2.91 Å [cuboctahedron]", "Pd1": "3 Ti (2 at 2.67 and 1 at 2.96 Å), 2 Mn at 2.68 Å and 7 Pd at 2.75 to 2.95 Å [cuboctahedron]", "Pd2": "2 Ti at 2.67 Å, 3 Mn (2 at 2.70 and 1 at 2.94 Å) and 7 Pd at 2.75 to 2.95 Å [cuboctahedron]"}, "shortest_distances_of_other_pairs_Å": {"Ti–Ti": 3.56, "Mn–Mn": 3.56}, "lowest_mixture_of_other_formulas": [{"formula": "TiPd3", "space_group": "P6_3/mmc", "share_of_atoms": 0.667, "formation_energy_eV_per_atom": -0.658, "structure_is_from": "the Materials Project"}, {"formula": "MnPd", "space_group": "P4/mmm", "share_of_atoms": 0.333, "formation_energy_eV_per_atom": -0.544, "structure_is_from": "the Materials Project"}], "energy_above_that_mixture_meV_per_atom": 88}, "run_times": {"relaxation_and_ground_state": ["The learned potential PET-OMat, first guess at the structure, which DFT may not use (6 atoms): 7 s on 4 vCPUs (Intel Xeon).", "r²SCAN single point, 2 runs (6 atoms, spin-polarised): 25 s (108 k-points) and 97 s (525 k-points, light settings) on 4 vCPUs (Intel Xeon).", "r²SCAN relaxation, 3 runs (spin-polarised): from 12 s (6 atoms, 480 k-points, 6 steps) to 23 s (12 atoms, 486 k-points, 4 steps) on 16 vCPUs, summing to 54 s.", "r²SCAN single point (6 atoms, 525 k-points, spin-polarised, light settings): 18 s on 4 vCPUs (AMD EPYC).", "r²SCAN single point, 10 runs (spin-polarised): from 7 s (6 atoms, 576 k-points, light settings) to 57 s (24 atoms, 180 k-points, light settings) on 16 vCPUs, summing to 3.4 min.", "r²SCAN single point with band energies (12 atoms, 486 k-points, bands at 351 k-points, spin-polarised): 35 s on 16 vCPUs (AMD EPYC).", "Together these used 88 vCPU-minutes."]}}